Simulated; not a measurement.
{"formula": "Mg3Ni9GeC2", "space_group": "P-3m1", "property": "band gap", "method": {"name": "HSE06, without phonons or spin–orbit coupling", "program": "dft", "known_error": "In our tests HSE06 closed several narrow gaps, of up to 0.3 eV, and an optical one of 0.75 eV. A zero can also be false where the real crystal has a lower symmetry."}, "structure": {"cell": {"a": 5.133, "c": 8.017}, "sites": [["Mg", "1a", 0, 0, 0], ["Mg", "2d", "1/3", "2/3", 0.3982], ["Ni", "3e", 0.5, 0, 0], ["Ni", "6i", 0.1633, 0.8367, 0.7275], ["Ge", "1b", 0, 0, 0.5], ["C", "2d", "1/3", "2/3", 0.8556]], "relaxed_in": "r²SCAN", "starting_structure": "a calculated one from the Alexandria database"}, "values": {"band_gap_eV": 0.0}, "ground_state": {"method": "r²SCAN", "program": "dft", "energy_above_hull_meV_per_atom": 81, "band_gap_eV": 0.0, "magnetic_order": "none"}, "run_times": {"this_property": ["HSE06 single point with band energies (15 atoms, 108 k-points, bands at 10 k-points): 88 s on 16 vCPUs (Intel Xeon)."]}}